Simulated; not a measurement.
{"formula": "C12H18Br2N2O2", "space_group": "P-1", "property": "electric field gradients and quadrupole couplings", "method": {"name": "r²SCAN+rVV10", "program": "dft", "known_error": "In our tests on 74 crystals, 83 quadrupole couplings of various elements lay typically 10% from the measured ones, and within 25% four times in five, though small ones can be far off."}, "notes": ["The gradients are for atoms at rest. Vzz is the tensor's principal value of largest size. A coupling is the size of eQVzz/h, for the isotope's tabulated quadrupole moment Q (Stone, IAEA, INDC(NDS)-0833, 2021). A site's number counts its element's sites in the structure's order.", "Our tests had no ²H, and no ¹⁴N in a molecule. Where water or a CH₃, NH₃ or NH₄ group turns, a measured coupling is an average, and can be far smaller."], "caution": "Some of these results are doubtful; see the notes after them.", "values": {"sites": {"C1": {"Vzz_1e21_V_per_m2": 3.36, "asymmetry": 0.3}, "C2": {"Vzz_1e21_V_per_m2": 3.55, "asymmetry": 0.29}, "C3": {"Vzz_1e21_V_per_m2": 3.1, "asymmetry": 0.21}, "C4": {"Vzz_1e21_V_per_m2": 3.39, "asymmetry": 0.36}, "C5": {"Vzz_1e21_V_per_m2": -3.44, "asymmetry": 0.64}, "C6": {"Vzz_1e21_V_per_m2": 3.18, "asymmetry": 0.22}, "C7": {"Vzz_1e21_V_per_m2": -3.62, "asymmetry": 0.73}, "C8": {"Vzz_1e21_V_per_m2": 3.24, "asymmetry": 0.29}, "C9": {"Vzz_1e21_V_per_m2": -3.48, "asymmetry": 0.62}, "C10": {"Vzz_1e21_V_per_m2": -3.78, "asymmetry": 0.62}, "C11": {"Vzz_1e21_V_per_m2": 4.29, "asymmetry": 0.06}, "C12": {"Vzz_1e21_V_per_m2": 4.22, "asymmetry": 0.04}, "H1": {"Vzz_1e21_V_per_m2": 2.69, "asymmetry": 0.08, "isotope": "2H", "quadrupole_coupling_size_MHz": 0.186, "highest_NQR_line_MHz": 0.143}, "H2": {"Vzz_1e21_V_per_m2": 2.61, "asymmetry": 0.09, "isotope": "2H", "quadrupole_coupling_size_MHz": 0.18, "highest_NQR_line_MHz": 0.139}, "H3": {"Vzz_1e21_V_per_m2": 2.65, "asymmetry": 0.1, "isotope": "2H", "quadrupole_coupling_size_MHz": 0.183, "highest_NQR_line_MHz": 0.142}, "H4": {"Vzz_1e21_V_per_m2": 2.63, "asymmetry": 0.11, "isotope": "2H", "quadrupole_coupling_size_MHz": 0.182, "highest_NQR_line_MHz": 0.141}, "H5": {"Vzz_1e21_V_per_m2": 2.7, "asymmetry": 0.08, "isotope": "2H", "quadrupole_coupling_size_MHz": 0.186, "highest_NQR_line_MHz": 0.144}, "H6": {"Vzz_1e21_V_per_m2": 2.68, "asymmetry": 0.05, "isotope": "2H", "quadrupole_coupling_size_MHz": 0.186, "highest_NQR_line_MHz": 0.142}, "H7": {"Vzz_1e21_V_per_m2": 2.68, "asymmetry": 0.05, "isotope": "2H", "quadrupole_coupling_size_MHz": 0.185, "highest_NQR_line_MHz": 0.141}, "H8": {"Vzz_1e21_V_per_m2": 2.67, "asymmetry": 0.09, "isotope": "2H", "quadrupole_coupling_size_MHz": 0.184, "highest_NQR_line_MHz": 0.143}, "H9": {"Vzz_1e21_V_per_m2": 2.59, "asymmetry": 0.09, "isotope": "2H", "quadrupole_coupling_size_MHz": 0.179, "highest_NQR_line_MHz": 0.139}, "H10": {"Vzz_1e21_V_per_m2": 2.67, "asymmetry": 0.09, "isotope": "2H", "quadrupole_coupling_size_MHz": 0.185, "highest_NQR_line_MHz": 0.143}, "H11": {"Vzz_1e21_V_per_m2": 2.46, "asymmetry": 0.11, "isotope": "2H", "quadrupole_coupling_size_MHz": 0.17, "highest_NQR_line_MHz": 0.132}, "H12": {"Vzz_1e21_V_per_m2": 2.7, "asymmetry": 0.1, "isotope": "2H", "quadrupole_coupling_size_MHz": 0.186, "highest_NQR_line_MHz": 0.145}, "H13": {"Vzz_1e21_V_per_m2": 2.76, "asymmetry": 0.11, "isotope": "2H", "quadrupole_coupling_size_MHz": 0.191, "highest_NQR_line_MHz": 0.148}, "H14": {"Vzz_1e21_V_per_m2": 2.76, "asymmetry": 0.11, "isotope": "2H", "quadrupole_coupling_size_MHz": 0.191, "highest_NQR_line_MHz": 0.148}, "H15": {"Vzz_1e21_V_per_m2": 3.72, "asymmetry": 0.12, "isotope": "2H", "quadrupole_coupling_size_MHz": 0.257, "highest_NQR_line_MHz": 0.2}, "H16": {"Vzz_1e21_V_per_m2": 3.54, "asymmetry": 0.13, "isotope": "2H", "quadrupole_coupling_size_MHz": 0.244, "highest_NQR_line_MHz": 0.191}, "H17": {"Vzz_1e21_V_per_m2": 3.95, "asymmetry": 0.12, "isotope": "2H", "quadrupole_coupling_size_MHz": 0.273, "highest_NQR_line_MHz": 0.213}, "H18": {"Vzz_1e21_V_per_m2": 3.55, "asymmetry": 0.14, "isotope": "2H", "quadrupole_coupling_size_MHz": 0.246, "highest_NQR_line_MHz": 0.193}, "O1": {"Vzz_1e21_V_per_m2": -13.7, "asymmetry": 0.81, "isotope": "17O", "quadrupole_coupling_size_MHz": 8.49, "highest_NQR_line_MHz": 2.32}, "O2": {"Vzz_1e21_V_per_m2": -14.2, "asymmetry": 0.82, "isotope": "17O", "quadrupole_coupling_size_MHz": 8.81, "highest_NQR_line_MHz": 2.4}, "N1": {"Vzz_1e21_V_per_m2": -1.84, "asymmetry": 0.07, "isotope": "14N", "quadrupole_coupling_size_MHz": 0.908, "highest_NQR_line_MHz": 0.697}, "N2": {"Vzz_1e21_V_per_m2": -1.8, "asymmetry": 0.09, "isotope": "14N", "quadrupole_coupling_size_MHz": 0.89, "highest_NQR_line_MHz": 0.686}, "Br1": {"Vzz_1e21_V_per_m2": 4.26, "asymmetry": 0.67, "Vzz_axis": "at 13° to the line to its nearest atom, an H", "isotope": "79Br", "quadrupole_coupling_size_MHz": 31.8, "highest_NQR_line_MHz": 17.0}, "Br2": {"Vzz_1e21_V_per_m2": -4.1, "asymmetry": 0.85, "Vzz_axis": "at 75° to the line to its nearest atom, an H", "isotope": "79Br", "quadrupole_coupling_size_MHz": 30.6, "highest_NQR_line_MHz": 17.0}}}, "structure": {"cell": {"a": 7.012, "b": 9.943, "c": 11.174, "alpha": 107.37, "beta": 99.19, "gamma": 94.09}, "sites": [["C", "2i", 0.0122, 0.2139, 0.3024], ["C", "2i", 0.0242, 0.0743, 0.3027], ["C", "2i", 0.0465, 0.1863, 0.811], ["C", "2i", 0.0709, 0.0474, 0.8081], ["C", "2i", 0.1018, 0.3255, 0.4074], ["C", "2i", 0.1329, 0.0549, 0.4114], ["C", "2i", 0.1251, 0.2983, 0.9187], ["C", "2i", 0.1864, 0.0283, 0.915], ["C", "2i", 0.2171, 0.1702, 0.5147], ["C", "2i", 0.264, 0.1438, 0.02], ["C", "2i", 0.2728, 0.4238, 0.6275], ["C", "2i", 0.2943, 0.3966, 0.1375], ["H", "2i", 0.0387, 0.7886, 0.2676], ["H", "2i", 0.0685, 0.7608, 0.7777], ["H", "2i", 0.1001, 0.4358, 0.4115], ["H", "2i", 0.11, 0.4081, 0.9265], ["H", "2i", 0.1544, 0.9506, 0.4189], ["H", "2i", 0.165, 0.4314, 0.1746], ["H", "2i", 0.1557, 0.4449, 0.6817], ["H", "2i", 0.2181, 0.9244, 0.9189], ["H", "2i", 0.2988, 0.1608, 0.6022], ["H", "2i", 0.3159, 0.5163, 0.6002], ["H", "2i", 0.3533, 0.136, 0.106], ["H", "2i", 0.3685, 0.4822, 0.1134], ["H", "2i", 0.3914, 0.3626, 0.2056], ["H", "2i", 0.3961, 0.3963, 0.6836], ["H", "2i", 0.3934, 0.7935, 0.2896], ["H", "2i", 0.4104, 0.786, 0.1512], ["H", "2i", 0.4223, 0.8222, 0.6404], ["H", "2i", 0.4953, 0.0265, 0.2691], ["O", "2i", 0.4698, 0.8356, 0.2409], ["O", "2i", 0.4894, 0.8737, 0.727], ["N", "2i", 0.2003, 0.3031, 0.5117], ["N", "2i", 0.2298, 0.2757, 0.021], ["Br", "2i", 0.2572, 0.6652, 0.9471], ["Br", "2i", 0.2658, 0.6928, 0.4272]], "relaxed_in": "r²SCAN+rVV10", "starting_structure": "a measured one from the Crystallography Open Database"}, "ground_state": {"method": "r²SCAN+rVV10", "program": "dft", "energy_above_hull_meV_per_atom": 173, "magnetic_order": "none"}, "notes_on_the_results": {"notes": ["By Löwdin's projections, Br1's p orbital along the axis of Vzz holds 1.87 electrons, and the two across it 1.92 each on average; Br2's p orbital along the axis of Vzz holds 1.93 electrons, and the two across it 1.88 each on average. These counts move charge from anions to cations, so they compare only between sites with like neighbours, and to about 0.03 electron. In our tests an imbalance of under 0.2 electron followed the gradient poorly.", "Where the asymmetry is near 1, Vzz's sign and axis say little.", "The remaining notes are on the crystal's structure and ground state.", "In our tests on crystals of molecules, so narrow a gap in r²SCAN+rVV10 was typically 25 to 40% narrower than HSE06's, which may itself be too narrow."]}, "run_times": {"this_property": ["r²SCAN+rVV10 single point with electric field gradients (72 atoms, 60 k-points): 36 s on 16 vCPUs (Intel Xeon).", "r²SCAN+rVV10 single point (72 atoms, 60 k-points): 46 s on 16 vCPUs (Intel Xeon).", "Together these used 22 vCPU-minutes."]}}